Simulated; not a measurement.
{"formula": "LuFe4Ge2", "space_group": "P4_2/mnm", "property": "orbital make-up of the electronic states", "method": {"name": "r²SCAN, with Löwdin's projections of the states", "program": "our DFT code", "known_error": "In our tests on 61 crystals, our DFT code and VASP agreed within 0.05 eV on a centre and 1 point on a share nine times in ten, but another choice of orbitals often changes a share by 10 to 60% of itself, and typically moves a centre by 0.1 eV, or by 0.3 for an early metal's d and 0.7 for a metal's p."}, "notes": ["Our DFT code projects the states on free atoms' orbitals, made orthogonal by Löwdin's method, and our own script averages over energy, so counts and shares are approximate.", "A shell's centre is the mean energy of the middle 80% of its filled states, over all its element's atoms, and its marks are the means around their 10% and 90% points. Its count includes its share of the bonds, so a formally empty shell has one too.", "Energies are from the Fermi level, and states are counted down to −12 eV, or −17 for Lu 5d, Ge 4s and Ge 4p. A shell may have gaps between its marks, so its centre is a mean and needn't be a level. Weight in a distant band can pull a mark far out, and the centre too.", "Densities of states are of both spins, and are converged to about 5%, except beside narrow peaks and in dips. Those at the Fermi level are averaged over about 0.1 eV, so beside a steep edge they take in its tail.", "The rest of the states lies in shells that aren't named, such as most elements' outer s, or in no orbital, as between the atoms. Most metals' empty p shells aren't projected on, so their neighbours' counts and shares take in part of that weight.", "The d shell of Lu is wide enough to take in part of the neighbours' states, so its weight in the filled states and at the Fermi level can be too high.", "r²SCAN puts Lu's filled 4f levels too high, so their centre is too shallow.", "These states are calculated without spin–orbit coupling, which would split Lu 4f.", "The remaining notes are on the crystal's structure and ground state.", "r²SCAN puts the magnetic metals Cr, Fe and Co too low in energy beside many of their compounds, so one that has been made can seem unstable, most of all where that element is among its competing phases.", "r²SCAN can give a metal moments that are too large, or that the real one lacks, and can choose the wrong order."], "caution": "The crystal's structure or ground state is in some doubt; see the notes after the results.", "structure": {"cell": {"a": 7.677, "c": 3.519}, "sites": [["Lu", "2a", 0, 0, 0], ["Fe", "8i", 0.1536, 0.5777, 0], ["Ge", "4f", 0.2852, 0.2852, 0]], "relaxed_in": "r²SCAN", "starting_structure": "a calculated one from the Materials Project"}, "values": {"filled_shells": {"Lu 5d": {"electrons_per_atom": 2.4, "centre_eV": -2.72, "lower_mark_eV": -8.5, "upper_mark_eV": -0.5}, "Lu 4f": {"electrons_per_atom": 14.0, "centre_eV": -4.85, "lower_mark_eV": -4.9, "upper_mark_eV": -4.8}, "Fe 3d": {"electrons_per_atom": 6.7, "centre_eV": -2.73, "lower_mark_eV": -4.7, "upper_mark_eV": -0.8}, "Ge 4s": {"electrons_per_atom": 1.4, "centre_eV": -9.58, "lower_mark_eV": -10.8, "upper_mark_eV": -4.9}, "Ge 4p": {"electrons_per_atom": 3.3, "centre_eV": -3.71, "lower_mark_eV": -5.9, "upper_mark_eV": -1.1}}, "states_at_the_fermi_level_per_eV_per_atom": 0.5, "mean_states_per_eV_per_atom_in_ranges_from_the_fermi_level": {"−1.5 to 0 eV": 0.82, "−0.3 to 0 eV": 0.54, "0 to 0.3 eV": 0.45, "0 to 1.5 eV": 0.7}, "shares_at_the_fermi_level_percent": {"Fe 3d": 64, "Ge 4p": 18, "Lu 5d": 10, "Ge 4s": 1, "the rest": 7}, "states_at_the_fermi_level_per_eV_per_atom_of_its_element": {"Lu 5d": 0.36, "Lu 4f": 0.003, "Fe 3d": 0.55, "Ge 4s": 0.021, "Ge 4p": 0.31}}, "ground_state": {"method": "r²SCAN", "program": "our DFT code", "energy_above_hull_meV_per_atom": 58, "magnetic_order": "ferromagnetic"}, "notes_on_the_results": {"notes": ["Within 1.5 eV of the Fermi level the density of states, per eV and atom and averaged over about 0.1 eV, is highest (1.20) at −1.30 eV. Within 1.5 eV of the Fermi level it is lowest (0.44) at +0.20 eV.", "The remaining notes are on the crystal's structure and ground state.", "Another structure of this formula, one from the Materials Project in space group Pnnm, lies 30 meV per atom below the crystal."]}, "run_times": {"this_property": ["Our DFT code, r²SCAN single point with density of states (14 atoms, 250 k-points, 1,539-point k-mesh for the density of states, spin-polarised): 69 s on 16 vCPUs (AMD EPYC)."]}}